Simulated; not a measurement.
{"formula": "C4H12AgNSe5", "space_group": "Cc", "property": "band gap", "method": {"name": "HSE06, without phonons or spin–orbit coupling, but for the values that name the coupling", "program": "dft", "known_error": "In our tests on 80 compounds of Cu or Ag, HSE06 missed the measured gap by 0.35 eV on average, and was usually too narrow."}, "notes": ["HSE06's band edges were sought on its k-mesh, at points where the ground state's bands lie at or near their edges, and where its own levels pointed to a narrower gap. So a place that symmetry doesn't fix is usually taken from those bands, and is only rough.", "Coordinates of k are in the reciprocal axes of the conventional cell."], "structure": {"cell": {"a": 11.196, "b": 18.442, "c": 7.407, "beta": 125.62}, "sites": [["Ag", "4a", -0.0115, 0.0174, -0.0124], ["C", "4a", 0.0475, 0.3138, 0.0404], ["C", "4a", 0.0638, 0.3145, 0.7261], ["C", "4a", 0.0893, 0.4275, 0.9175], ["C", "4a", 0.2827, 0.3358, 0.1015], ["N", "4a", 0.1208, 0.3481, 0.946], ["H", "4a", 0.07, 0.2558, 0.0564], ["H", "4a", 0.0858, 0.2564, 0.7512], ["H", "4a", 0.0928, 0.338, 0.2025], ["H", "4a", 0.1209, 0.3392, 0.6626], ["H", "4a", 0.1363, 0.4509, 0.0809], ["H", "4a", 0.1411, 0.4509, 0.844], ["H", "4a", 0.3018, 0.2775, 0.112], ["H", "4a", 0.3214, 0.3579, 0.2633], ["H", "4a", 0.3365, 0.3629, 0.0364], ["H", "4a", 0.4299, 0.1758, 0.4271], ["H", "4a", 0.4462, 0.1749, 0.1146], ["H", "4a", 0.4705, 0.0651, 0.3095], ["Se", "4a", 0.1714, 0.1191, 0.0222], ["Se", "4a", 0.2102, 0.1512, 0.541], ["Se", "4a", 0.223, 0.065, 0.789], ["Se", "4a", 0.3416, 0.432, 0.6363], ["Se", "4a", 0.4594, 0.3205, 0.7958]], "relaxed_in": "r²SCAN+rVV10", "starting_structure": "a calculated one from the Materials Project"}, "values": {"band_gap_eV": 1.95, "gap_type": "indirect, but nearly direct", "valence_top_at": "near k = (0.38, 0, 0.02)", "conduction_bottom_at": "Γ", "least_direct_gap_eV": 1.96, "least_direct_gap_at": "Γ", "band_gap_with_spin_orbit_eV": 1.94}, "ground_state": {"method": "r²SCAN+rVV10", "program": "dft", "energy_above_hull_meV_per_atom": 89, "band_gap_eV": 1.27, "magnetic_order": "none"}, "notes_on_the_results": {"notes": ["At their nearest, the two edges' k-points lie 0.27 Å⁻¹ apart.", "The gap with spin–orbit coupling is HSE06's, less the 0.01 eV that the coupling takes from the gap in r²SCAN on this structure."]}, "run_times": {"this_property": ["HSE06 single point with band energies (46 atoms, 24 k-points, bands at 4 k-points): 66 s on 32 vCPUs (AMD EPYC).", "r²SCAN single point (46 atoms, 16 k-points): 29 s on 4 vCPUs (AMD EPYC).", "r²SCAN single point (46 atoms, 60 k-points): 24 s on 16 vCPUs (AMD EPYC).", "r²SCAN single point with band energies, 2 runs (46 atoms, 16 k-points): 20 s (bands at 16 k-points) and 41 s (bands at 61 k-points) on 16 vCPUs (AMD EPYC).", "r²SCAN+SOC single point with band energies (46 atoms, 16 k-points, with a search for the band edges over many further k-points): 2.6 min on 16 vCPUs (AMD EPYC).", "Together these used 1.7 vCPU-hours.", "Of these, the runs added for a study of the band edges with spin–orbit coupling (methods run: r²SCAN, r²SCAN+SOC) used 67 vCPU-minutes.", "A calculation may also rest on runs that weren't added for it."]}}